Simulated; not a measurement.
{"formula": "MgPd4Ag", "space_group": "Cmmm", "property": "plasma frequency and Fermi velocity", "method": {"name": "r²SCAN", "program": "The DFT code and BoltzTraP2 26.3.1", "known_error": "In our tests on 28 metals, its plasma frequencies missed the measured ones by 13% in the median and were mostly too high, most of all in the magnets Fe and FeSn, at 1.7 and 2.6 times the measured."}, "notes": ["BoltzTraP2 interpolated the bands from 909 irreducible k-points. The sums over the Fermi surface are at 300 K, without spin–orbit coupling. The plasma frequency is Drude's, unscreened. All electrons are taken to have one mean free path λ, which isn't calculated. Correlations that make electrons heavier are left out."], "structure": {"cell": {"a": 3.988, "b": 11.664, "c": 3.982}, "sites": [["Mg", "2a", 0, 0, 0], ["Pd", "4i", 0, 0.3334, 0], ["Pd", "4j", 0, 0.1668, 0.5], ["Ag", "2c", 0.5, 0, 0.5]], "relaxed_in": "r²SCAN", "starting_structure": "a calculated one from the Alexandria database"}, "values": {"plasma_frequency_eV": 5.48, "rms_fermi_velocity_1e5_m_per_s": 6.34, "resistivity_times_mean_free_path_1e-16_ohm_m2": 11.4, "lowest_plasma_frequency_eV": 5.17, "highest_plasma_frequency_eV": 5.85, "resistivity_times_mean_free_path_along_best_axis_1e-16_ohm_m2": 9.68, "resistivity_times_mean_free_path_along_worst_axis_1e-16_ohm_m2": 14.3}, "ground_state": {"method": "r²SCAN", "program": "dft", "energy_above_hull_meV_per_atom": 30, "magnetic_order": "none"}, "notes_on_the_results": {"notes": ["The plasma frequency is 5.85 eV along a, 5.39 along c and 5.17 along b, with a root mean square of 5.48. On their own k-mesh, these sums have 0.44 states per eV and atom at the Fermi level.", "The resistivity times λ is 9.68 × 10⁻¹⁶ Ω m² along a, 11.1 along c and 14.3 along b, with a harmonic mean of 11.4."]}, "run_times": {"this_property": ["r²SCAN single point with band energies, 3 runs (6 atoms, 480 k-points): from 13 s (bands at 149 k-points) to 24 s (bands at 320 k-points) on 4 vCPUs (AMD EPYC), summing to 55 s.", "r²SCAN single point with band energies, 2 runs (6 atoms, 480 k-points): 8 s (bands at 369 k-points) and 11 s (bands at 909 k-points) on 16 vCPUs (AMD EPYC).", "BoltzTraP2, band interpolation and Boltzmann transport, 3 runs (6 atoms, 7 bands): from 15 s (369 irreducible k-points) to 25 s (909 irreducible k-points) on 4 vCPUs (Intel Xeon), summing to 56 s.", "Together these used 12 vCPU-minutes."]}}